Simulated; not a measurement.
{"step": "Al(CH3)2Cl* → Al(CH3)Cl* + CH3*", "covered_by": "Cl*, 12 in the cell, or 8.8 a nm²", "face": "γ-TiAl(110)", "about": "Part of a network of reactions for the thermal atomic layer deposition of TiAl on itself. The slab was cut from the crystal at rev-vdW-DF2's lattice (a = 2.808, c = 4.064 Å), and is 8.4 Å thick, with its lowest 57% of atoms held and Al outermost. Its indices are those of the usual four-atom cell, whose a is √2 times that one. In rev-vdW-DF2 it had the lowest surface energy, by only 1 to 3%, of 8 endings of 5 low-index faces that aren't polar, each in its smallest cell, at chemical potentials midway between those of the film's equilibria with its two neighbouring solids. In rev-vdW-DF2's tests of this slab with Cl, CO and an adatom, a finer k-mesh than the energies' moved an energy of adsorption by up to 0.02 eV (1.3%), a wider cell (where the site was the same) by 0.02 eV (1.4%), and more held layers by 0.09 eV (6.0%), where the percentages are of those energies' mean size. The film is taken to be this form of the crystal, though it may grow in another, or be amorphous. The clean slab has no moment in rev-vdW-DF2, but r²SCAN+rVV10 has a magnetic state that is 5 meV an atom lower, which isn't used.", "method": "Plane-wave PAW DFT in our DFT code. rev-vdW-DF2 made the structures and vibrations, from starts that learned potentials proposed, and r²SCAN+rVV10, optB88-vdW and RPBE are single points on those structures. optB88-vdW is close kin to rev-vdW-DF2, so their agreement shows little. RPBE has no dispersion, so it binds large fragments too weakly, to the slab and to each other. A star marks what is adsorbed. Energies are electronic, with no zero-point energy unless they say so. PET-MAD ran with D3 dispersion. The slab is Al48Ti36, with its lowest 48 atoms held, in a cell of 1.37 nm² by 25 Å, with a dipole correction. Its k-mesh is 2×2 shifted for structures and 3×3 for energies, which are extrapolated from a Gaussian smearing of 0.2 eV. Each energy had a search for lower electronic states. rev-vdW-DF2's also tested for a magnet, and the other methods have spin only where it found one. In a bond or a structure the slab's atoms are marked (s) and the layer's (l), and z is from the slab's highest atom under the layer alone. Atoms count as bonded within 1.22 times the sum of their covalent radii plus 0.1 Å, and hollows of different stacking aren't told apart. Wavenumbers are with the slab held still, so by the reduced mass the stretch of a bond to one of its atoms is too low, by up to about half where that atom is much the lighter. The layer is held still too, so the stretch of a heavy atom's bond to one of its light atoms can be several times too low. The layer's copies are spectators, and whatever the equation names is added to them. Every structure has that same count, which stay whole on the slab but are arranged anew, and its energy is taken against the layer alone, as its own search arranged it, which needn't be the lowest way. What is added can squeeze the spectators into the rest of a small cell, which can cost more than on a wide face at this coverage. Only a metal atom that is added, bare or in a complex, may bond to spectators, and not if one of its ligands is their like. Any other bond to one counts as another species, and so as another step. Whether such a layer would form, or last at a process's temperature, isn't tested here. Each reactant and product is at its lowest found, in a cell of its own with the whole layer. But Al(CH3)2Cl* was sought by landing the free molecule, so a lower form may lie behind a barrier. A path may pass through such a form, and the values still count from the given one.", "the_layer_alone_in_rev-vdW-DF2": {"copies_by_their_bonds": {"Cl to 2 Al": 4, "Cl to 1 Al": 4, "Cl to 1 Al and 2 Ti": 2, "Cl to 2 Al and 2 Ti": 2}, "it_rebuilds_the_face": "It moves atoms of the slab by up to about 1.4 Å."}, "search": "The learned potential PET-MAD began 18 scans and 40 guesses with the bonds half made, tried tops in 80 further arrangements of the spectators, and refined the lowest. Another search began from a low pose of Al(CH3)2Cl* that DFT had relaxed. DFT tried only the lowest few paths, and a lower one may exist. Moves between sites, of the spectators too, are taken to be faster than the step.", "known_errors": ["Against 15 barriers of small molecules on Ru, Rh, Ir and NiAl, derived from measurements (three are those of functionals that match molecular beams, one of them RPBE), the mean absolute error was 0.41 eV (46% of the mean size) in rev-vdW-DF2, 0.50 (55%) in r²SCAN+rVV10, 0.35 (39%) in optB88-vdW and 0.16 (18%) in RPBE. On average rev-vdW-DF2 put the 7 from the gas 0.56 eV (77%) too low, the 5 splittings on the surface 0.29 eV (31%) too low and the 3 recombinations 0.28 eV (22%) too high. In rev-vdW-DF2, 29 differences between them of over 0.2 eV (0.87 on average) were 58% off, and 86% had the right sign. So rev-vdW-DF2 missed our pass mark (0.2 eV and 25%, with differences under 50% off and 85% right in sign). RPBE met it. Trends between faces are barely tested. No measured case had a halogen, a precursor or a large ligand, or was on Mo or a silicide.", "In all 26 whole reactions that were checked against tabulated enthalpies (of metal halides, carbonyls and RuO₄), all four methods put the way from the gaseous precursor to the film too far uphill, by a mean 1.6 to 1.9 eV a molecule (47% to 57% of the mean size). Their spread doesn't show this error, and how it's shared among the steps is unknown.", "That check is of clean faces. Among spectators only two values were checked, water's binding among O on Ru and CO's barrier to burning among O on Rh (with 0.44 of a layer, against the measured 0.5), and the mean absolute error was 0.18 eV (20% of the mean size) in rev-vdW-DF2, 0.33 (37%) in r²SCAN+rVV10, 0.18 (21%) in optB88-vdW and 0.27 (30%) in RPBE. These are too few for a pass.", "A lower arrangement may exist. A fragment that is no step's reactant has seldom had such a start.", "Of 161 random states and tops on covered faces, a search twice as long from another seed found one lower by over 0.1 eV for 29 (18%), by 1.12 eV at most, and only a higher one for 25. It found one for 1 of the 2 that had none.", "In 14 random cases with no spin in the narrower cells, VASP's r²SCAN+rVV10 gave the saddles' heights over their two ends within 0.008 eV of this program's on average (1.0% of their mean size), and 0.04 eV at worst."], "outcome": "The top is a saddle that was converged on DFT's forces, with a negative curvature along its mode. DFT relaxations from its two sides gave the structures before and after it. Those could stop at 0.05 eV/Å, so either may be a shelf and no true minimum. The saddle's mode hardly changes the reacting Al–C distance, so it's mainly another motion, such as a turn, a slide or an approach to the slab.", "top_above_the_reactants_eV": {"covered": {"r²SCAN+rVV10": 1.54, "optB88-vdW": 2.13, "RPBE": 3.38}, "clean": {"rev-vdW-DF2": 0.08, "r²SCAN+rVV10": 0.11, "optB88-vdW": 0.08, "RPBE": 0.08}}, "top_above_the_free_molecule_eV": {"covered": {"r²SCAN+rVV10": 1.16, "optB88-vdW": 1.63, "RPBE": 3.59, "signs": "agree"}, "clean": {"rev-vdW-DF2": -1.22, "r²SCAN+rVV10": -1.37, "optB88-vdW": -1.21, "RPBE": -0.42}}, "rise_of_the_top_from_the_clean_face_eV": {"r²SCAN+rVV10": 2.53, "optB88-vdW": 2.84, "RPBE": 4.01, "signs": "agree"}, "entrance": "PET-MAD pressed the molecule through the layer onto the slab and lifted it off in several ways, and DFT relaxed only the highest point of the lowest one or two, with the height of its centre held and springs that keep its bonds from stretching far, which can raise it. A point whose layer then moved by over 0.8 Å is passed over, so the easiest way in may be lower. It lay 4.3 Å from the slab, and at 1.03 eV against the free molecule in rev-vdW-DF2. It was still 1.4 Å above the layer there, so that energy probably comes from bending the molecule or rearranging the layer, which weren't told apart. It may be a real cost of getting ready to bind, or may be the search's. The layer moved by up to 0.6 Å in that relaxation, so a point further in may lie higher.", "rates": {"about": "By transition-state theory, at kT/h over the highest in free energy of the top and the two sides, with no tunnelling, diffusion or count of equivalent paths. Where two fragments meet, a constant is per site, and is to be multiplied by both coverages. The adsorbate's atoms vibrate harmonically on a rigid slab, with imaginary modes and those under 50 cm⁻¹ raised to that, which understates the entropy of what is loosely bound. They leave out the layer's own vibrations and the entropy of its arrangements. The products apart have no energy here, so no rise to them is counted.", "°C": [200, 300, 400], "forward": {"rev-vdW-DF2_zero_point_change_to_the_top_eV": 0.03, "rev-vdW-DF2_prefactor_over_the_top_at_300_°C_per_s": "5.7e+09", "log10_rate_constant_per_s": {"rev-vdW-DF2": [-8.7, -5.5, -3.3], "r²SCAN+rVV10": [-6.9, -4.1, -2.0], "optB88-vdW": [-13.2, -9.2, -6.4], "RPBE": [-26.5, -20.2, -15.8], "range": [19.6, 16.1, 13.8], "range_without_RPBE": [6.3, 5.1, 4.4]}}, "from_the_gas": {"about": "Of an ideal gas that is trapped at every collision, and then either leaves or takes this step, on 15 sites a nm². It assumes a free way to where the path begins, which may be a ready hole in the layer, so the real chance may be orders of magnitude lower.", "collisions_per_site_and_s_at_10_Pa": [8400.0, 7600.0, 7000.0], "log10_chance_per_collision_if_the_way_in_is_free": {"rev-vdW-DF2": [-22.0, -19.3, -17.4], "r²SCAN+rVV10": [-20.1, -17.7, -16.1], "optB88-vdW": [-25.1, -21.9, -19.6], "RPBE": [-45.9, -39.1, -34.2], "range": [25.8, 21.4, 18.1], "range_without_RPBE": [5.0, 4.2, 3.5]}}}, "in_rev-vdW-DF2": {"apart": {"Al(CH3)2Cl*": "it lies clear of the slab", "CH3*": "C to 1 Al"}, "along_the_path": {"before": {"eV_against_the_top_on_the_structures_mesh": -0.06, "parting_Al1–C6_Å": 2.26, "bonded": "Al to 4 Al and 1 Ti; C to 1 Al; Cl to 1 Al"}, "top": {"eV_against_the_top_on_the_structures_mesh": 0.0, "parting_Al1–C6_Å": 2.34, "bonded": "Al to 3 Al and 1 Ti; C to 1 Al; Cl to 1 Al"}, "after": {"eV_against_the_top_on_the_structures_mesh": -0.13, "parting_Al1–C6_Å": 3.07, "bonded": "Al to 4 Al and 1 Ti; C to 1 Al; Cl to 1 Al"}}, "at_the_top": {"bonds_to_the_slab_Å": {"Al1–Al(s)": [2.66, 2.88, 2.89], "Al1–Ti(s)": [2.85], "C6–Al(s)": [2.11], "Cl10–Al(s)": [2.34]}, "own_bonds_Å": {"Al1–C2": 1.98, "Al1–C6": 2.34, "Al1–Cl10": 2.44}, "bader_charge_e": -0.9, "bader_charges_e": {"Al1": 1.41, "C2": -0.69, "C6": -0.89, "Cl10": -0.85}, "work_function_eV": {"the_layer_alone": 5.56, "with_it": 5.12}, "wavenumbers_cm-1": "100 108 125 139 153 175 186 229 244 278 293 325 401 554 595 637 677 696 1182 1216 1367 1391 1398 1414 2900 2944 2947 3009 3026 3060", "to_the_nearest_spectators_Å": ["H7–Cl(l) 2.61", "H8–Cl(l) 3.04", "C2–Cl(l) 3.21"], "structure_Å": "Al1 0.00 0.00 0.83; C2 0.04 1.02 2.54; H3 -0.44 0.36 3.29; H4 -0.50 1.97 2.52; H5 1.07 1.22 2.87; C6 2.00 -1.04 1.44; H7 2.69 -1.91 1.45; H8 2.55 -0.21 1.90; H9 1.23 -1.36 2.17; Cl10 -1.87 -1.39 1.56; Ti(s) -0.17 0.42 -1.97; Al(s) 2.01 -0.90 -0.66; Al(s) -2.25 -0.92 -0.70; Al(s) 1.45 2.02 -0.64; Cl(l) 4.74 -3.42 1.99; Cl(l) 3.71 1.74 -0.13; Cl(l) 1.66 3.68 1.78"}}, "notes": ["Al(CH3)2Cl* is bound differently on the clean face (Al to 4 Al and 1 Ti; C to 1 Al; Cl to 1 Al), so the two faces' values are of unlike states.", "In RPBE the reactant lies above the free molecule at this structure, so barriers and rates from that state mean little there."], "doubts": ["Some of these results are doubtful; see the notes after them."], "notes_on_the_results": {"doubts": ["Al(CH3)2Cl*, with the layer, moves an atom of the slab by about 1.94 Å, so it doesn't simply lie on the face as that was cut.", "In rev-vdW-DF2 4 of 7 starts of Al(CH3)2Cl* didn't stay as they were. The lowest of those bonded to a spectator, or changed or pushed off one, 0.15 eV above the given state.", "CH3*, with the layer, moves an atom of the slab by about 1.92 Å, so it doesn't simply lie on the face as that was cut.", "On a rigid slab the saddle has no imaginary mode, so its lowest one is left out of the rates.", "The top, with the layer, moves an atom of the slab by about 1.84 Å, so it doesn't simply lie on the face as that was cut.", "The layer itself may not last. In rev-vdW-DF2 a structure of it in which one of the slab's atoms left its site lay 0.17 eV lower, and was set aside."]}, "run_times": ["a search for a fragment's layers with the learned potential PET-MAD (108 atoms): 5,760 s on 16 vCPUs (AMD EPYC).", "anneals by molecular dynamics, and relaxations with a learned potential, and not DFT (96 atoms): 136 s on one shared H100.", "relaxations with a learned potential, and not DFT (96 atoms): 2 s on one shared H100.", "rev-vdW-DF2 relaxation of a slab in our DFT code, 5 runs (96 atoms): 104 to 241 s each on 16 vCPUs (AMD EPYC, Intel Xeon).", "rev-vdW-DF2 single point on a slab in our DFT code, with a search for lower electronic states, 3 runs (96 to 106 atoms): 35 to 1,055 s each on 16 vCPUs (AMD EPYC, Intel Xeon).", "a search for a fragment's poses with the learned potential PET-MAD (94 atoms): 450 s on 16 vCPUs (AMD EPYC).", "a search for a step's saddles with the learned potential PET-MAD, 3 runs (94 to 106 atoms): 1,045 to 2,605 s each on 16 vCPUs (AMD EPYC, Intel Xeon).", "a search for a fragment's poses among spectators with the learned potential PET-MAD (106 atoms): 1,418 s on 16 vCPUs (AMD EPYC).", "rev-vdW-DF2 search for a saddle and its ends in our DFT code, with the learned potential PET-MAD choosing the steps, 2 runs (106 atoms): 665 to 879 s each on 16 vCPUs (AMD EPYC, Intel Xeon).", "r²SCAN+rVV10 single point on a slab in our DFT code, with a search for lower electronic states, 2 runs (96 to 106 atoms): 171 to 598 s each on 16 vCPUs (AMD EPYC, Intel Xeon).", "optB88-vdW single point on a slab in our DFT code, with a search for lower electronic states, 2 runs (96 to 106 atoms): 70 to 103 s each on 16 vCPUs (AMD EPYC, Intel Xeon).", "RPBE single point on a slab in our DFT code, with a search for lower electronic states, 2 runs (96 to 106 atoms): 71 to 149 s each on 16 vCPUs (AMD EPYC, Intel Xeon).", "rev-vdW-DF2 force constants of an adsorbate by finite differences in our DFT code, 2 runs (106 atoms): 637 to 827 s each on 16 vCPUs (Intel Xeon)."]}